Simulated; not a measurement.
{"formula": "InAlP2", "space_group": "I-42d", "property": "relaxed structure and ground state", "method": {"name": "r²SCAN", "program": "ABINIT 10.8.3", "in_general": "The crystal is relaxed with density functional theory in ABINIT, a plane-wave PAW code, using r²SCAN, a meta-GGA functional, with spin. DFT starts from a learned potential's guess (PET-MAD or PET-OMat) where that lies near the starting structure, and from the starting structure too where the guess goes far. A few collinear magnetic orders are tried wherever a moment survives, and the relaxation keeps the starting symmetry unless such an order lowers it. All this is at 0 K, for perfectly ordered crystals, without zero-point energy, spin–orbit coupling, a Hubbard U or long-range dispersion forces. ABINIT's PAW files are the JTH set, which was made with PBE.", "caveats": ["The real crystal is zinc blende with In and Al at random. This is an ordered model of it, of the chalcopyrite type."]}, "structure": {"cell": {"a": 5.688, "c": 11.316}, "sites": [["In", "4a", 0, 0, 0], ["Al", "4b", 0, 0, 0.5], ["P", "8d", 0.2776, 0.25, 0.125]], "relaxed_in": "r²SCAN", "starting_structure": "a calculated one from the Alexandria database", "before_relaxation": {"space_group": "I-42d", "cell": {"a": 5.725, "c": 11.394}, "sites": [["In", "4a", 0, 0, 0], ["Al", "4b", 0, 0, 0.5], ["P", "8d", 0.2781, 0.25, 0.125]]}}, "values": {"volume_Å3_per_atom": 22.88, "density_g_per_cm3": 3.7, "formation_energy_eV_per_atom": -0.569, "band_gap_eV": 2.0, "least_direct_gap_eV": 2.0, "magnetic_order": "none"}, "notes_on_the_results": {"notes": ["Relaxed InAlP₂: space group I-42d, 8 atoms in the primitive cell, 22.88 Å³ per atom, 3.70 g/cm³", "Neighbours: In has 4 P at 2.55 Å [InP₄ tetrahedron]. Al has 4 P at 2.37 Å [AlP₄ tetrahedron]. P has 2 Al at 2.37 Å and 2 In at 2.55 Å.", "Formation energy: −0.569 eV per atom, from fcc In (space group Fm-3m), fcc Al (space group Fm-3m) and black P (space group Cmce; measured enthalpies usually start from red P or else from white P, which lies higher).", "Magnetism: no moments survive from a start with parallel spins.", "Band gap (r²SCAN): 2.00 eV, direct, at Γ."]}, "run_times": {"this_calculation": ["The learned potential PET-MAD, first guess at the structure, which DFT may not use (8 atoms): 18 s on 4 vCPUs (Intel Xeon).", "ABINIT, r²SCAN single point, 2 runs (8 atoms): 79 s (32 k-points, spin-polarised, light settings) and 82 s (147 k-points) on 16 vCPUs (AMD EPYC).", "The learned potential PET-OMat, finite-difference Hessian to precondition DFT's relaxation (8 atoms): 7 s on 4 vCPUs (AMD EPYC).", "ABINIT, r²SCAN relaxation (8 atoms, 32 k-points, 3 steps): 2.2 min on 16 vCPUs (AMD EPYC).", "ABINIT, r²SCAN single point with band energies (8 atoms, 75 k-points, bands at 49 k-points): 2.0 min on 16 vCPUs (Intel Xeon).", "Together these used 1.9 vCPU-hours."]}}